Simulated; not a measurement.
{"formula": "Cu2FeO4", "space_group": "I4_1/amd", "property": "plasma frequency and Fermi velocity", "method": {"name": "r²SCAN+U (U = 3 eV on Cu and 2.5 eV on Fe)", "program": "The DFT code and BoltzTraP2 26.3.1", "known_error": "In our tests on 28 metals, its plasma frequencies missed the measured ones by 13% in the median and were mostly too high, most of all in the magnets Fe and FeSn, at 1.7 and 2.6 times the measured."}, "notes": ["BoltzTraP2 interpolated the bands from 330 irreducible k-points. The sums over the Fermi surface are at 300 K, without spin–orbit coupling. The plasma frequency is Drude's, unscreened. All electrons are taken to have one mean free path λ, which isn't calculated. Correlations that make electrons heavier are left out.", "These figures depend on the U, and this method can leave a real Mott insulator metallic.", "These are the figures of the magnetic order that is given, and can change much with that order.", "The remaining notes are on the crystal's structure and ground state.", "r²SCAN+U can choose the wrong magnetic order, or give one to a crystal that really has none."], "caution": "The crystal's structure or ground state is in some doubt; see the notes after the results.", "structure": {"origin_choice": 2, "cell": {"a": 5.53, "c": 10.047}, "sites": [["Cu", "8c", 0, 0, 0], ["Fe", "4b", 0, 0.25, 0.375], ["O", "16h", 0, 0.0185, 0.742]], "relaxed_in": "r²SCAN+U (U = 3 eV on Cu and 2.5 eV on Fe)", "starting_structure": "a calculated one from the Alexandria database"}, "values": {"plasma_frequency_eV": 1.97, "rms_fermi_velocity_1e5_m_per_s": 2.11, "resistivity_times_mean_free_path_1e-16_ohm_m2": 29.2, "lowest_plasma_frequency_eV": 0.4, "highest_plasma_frequency_eV": 2.4, "resistivity_times_mean_free_path_along_best_axis_1e-16_ohm_m2": 19.7, "resistivity_times_mean_free_path_along_worst_axis_1e-16_ohm_m2": 647, "spin_polarisation_of_current_percent": -100}, "ground_state": {"method": "r²SCAN+U", "program": "dft", "energy_above_hull_meV_per_atom": 100, "magnetic_order": "ferrimagnetic"}, "notes_on_the_results": {"notes": ["The plasma frequency is 2.40 eV in the ab plane and 0.40 along c, with a root mean square of 1.97.", "The resistivity times λ is 19.7 × 10⁻¹⁶ Ω m² in the ab plane and 647 along c, with a harmonic mean of 29.2.", "The mean plasma frequency is 0.03 eV for the majority spin and 1.97 eV for the minority spin, which add in squares. In these sums the two spins have 0.00 and 0.37 states per eV and atom. With one relaxation time, the current's spin polarisation is 100%, in favour of the minority spin.", "The remaining notes are on the crystal's structure and ground state.", "The crystal comes out as a metal with its U, which suits insulators: a U favours moments, and an order of charges or orbitals that would open a gap can be missed."]}, "run_times": {"this_property": ["r²SCAN+U single point with band energies, 5 runs (14 atoms, 600 k-points, spin-polarised): from 16 s (bands at 66 k-points) to 32 s (bands at 330 k-points) on 16 vCPUs (AMD EPYC), summing to 2.1 min.", "BoltzTraP2, band interpolation and Boltzmann transport, 3 runs (14 atoms, 8 bands): from 4 s (66 irreducible k-points) to 6 s (330 irreducible k-points) on 4 vCPUs (AMD EPYC), summing to 14 s.", "Together these used 35 vCPU-minutes."]}}